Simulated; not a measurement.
{"formula": "Pd(AsF6)2", "space_group": "P-1", "property": "surface energy and band edges", "of": {"face": "(0 1 -2)", "termination": "2 F, with 4 F at 1.00 Å beneath it as cut"}, "method": {"name": "r²SCAN+rVV10 on a slab, with HSE06 for the band edges that are marked so", "program": "dft", "known_error": "Magnets with a gap are untested, and on ten faces of other crystals ionisation energies were on average 0.8 eV too low in r²SCAN and 0.4 eV off in HSE06, and up to 1.7 and 1.1 too low."}, "notes": ["The slab was started in the crystal's magnetic order, and no other was tried at the face.", "The band edges are the crystal's own, and leave out the face's states in the gap.", "Layers, chains or molecules can stay where the learned potential left them, with forces under the limit, so the outer atoms' moves are unsure.", "The moments are sizes, for each element's outermost atoms, however deep those lie. Each is within a sphere whose radius is about 0.4 of its atom's shortest bond, so a change in that bond at the face changes the value by that alone.", "The cut breaks 3.9 Pd–F (2.18 Å) bonds per nm², for the two new faces together.", "The slab's atoms weren't shaken in DFT, so any distortion that orders the orbitals at the face may have been missed. In our tests with a U on six faces whose ions have a choice of orbitals, shaking lowered two surface energies, by 12 and 23%.", "The slab is bare and stoichiometric. A learned potential (PET-OMat) chose its cut and starting positions, from which r²SCAN+rVV10 relaxed it, with its middle held. A reconstruction may have been missed.", "The remaining notes are on the crystal's structure and ground state.", "Without a U, the gap in r²SCAN+rVV10 of a compound with moments on an open d shell can be several times too narrow.", "r²SCAN+rVV10 can choose the wrong magnetic order, or give one to a crystal that really has none."], "caution": "Some of these results are doubtful; see the notes after them.", "structure": {"cell": {"a": 4.863, "b": 5.332, "c": 8.384, "alpha": 105.23, "beta": 90.36, "gamma": 117.65}, "sites": [["Pd", "1a", 0, 0, 0], ["As", "2i", 0.2461, 0.487, 0.7352], ["F", "2i", -0.0205, 0.2812, 0.8583], ["F", "2i", 0.0201, 0.732, 0.4386], ["F", "2i", 0.0623, 0.716, 0.7803], ["F", "2i", 0.4203, 0.2711, 0.721], ["F", "2i", 0.4872, 0.2767, 0.357], ["F", "2i", 0.5082, 0.2775, 0.0643]], "relaxed_in": "r²SCAN+rVV10", "starting_structure": "a calculated one from the Materials Cloud three-dimensional crystals database, as copied in the data set Massive Atomic Diversity", "slab": {"atoms": 150, "thickness_A": 17.8, "surface_cell": {"a": 4.86, "b": 21.17, "gamma": 90.8}}}, "values": {"surface_energy_J_per_m2": 0.26, "ionisation_energy_eV": 9.95, "electron_affinity_eV": 7.48, "ionisation_energy_hse06_eV": 11.21, "electron_affinity_hse06_eV": 6.93, "gap_at_face_eV": 2.31, "filled_surface_states_above_valence_top_eV": 0.17, "tensile_surface_stress_averaged_over_directions_N_per_m": 0.1, "outer_atoms_move_out_from_slab_middle_A": {"F": {"least": -0.02, "greatest": 0.13}}, "moment_within_spheres_of_topmost_atoms_μB": {"Pd": 1.45}, "their_moment_within_spheres_in_the_crystal_μB": {"Pd": 1.47}}, "ground_state": {"method": "r²SCAN+rVV10", "program": "dft", "energy_above_hull_meV_per_atom": 0, "magnetic_order": "antiferromagnetic"}, "notes_on_the_results": {"notes": ["Relaxing moves F atoms by up to 2.4 Å, so the values are of a face that has rearranged, and may no longer end as it was cut.", "Another cut of this face gives 0.3 J/m²."]}, "run_times": {"this_property": ["The learned potential PET-OMat, first guess at the structure, which DFT may not use (30 atoms): 12 s on 4 vCPUs (AMD EPYC).", "The learned potential PET-OMat, screening and relaxations of candidate slabs, 4 runs: from 1.9 min (at most 96 atoms, 1 face) to 12 min (at most 96 atoms, 11 faces) on 16 vCPUs (AMD EPYC), summing to 23 min.", "r²SCAN+rVV10 relaxation in a fixed cell, 8 runs (spin-polarised, cell with vacuum): from 32 s (60 atoms, 8 k-points, 4 steps) to 5.8 min (150 atoms, 4 k-points, 7 steps) on 16 vCPUs (AMD EPYC), summing to 17 min.", "r²SCAN+rVV10 single point, 14 runs (spin-polarised): from 13 s (30 atoms, 35 k-points) to 3.3 min (150 atoms, 5 k-points, cell with vacuum) on 16 vCPUs (AMD EPYC), summing to 15 min.", "r²SCAN+rVV10 single point (30 atoms, 60 k-points, spin-polarised): 2.0 min on 4 vCPUs (Intel Xeon Platinum 8488C).", "r²SCAN+rVV10 single point with band energies, 5 runs (spin-polarised): from 15 s (30 atoms, 24 k-points, bands at 1 k-point) to 7.0 min (150 atoms, 5 k-points, bands at 14 k-points, cell with vacuum) on 16 vCPUs (AMD EPYC), summing to 20 min.", "HSE06 single point with band energies (30 atoms, 24 k-points, bands at 3 k-points, spin-polarised): 1.7 min on 16 vCPUs (AMD EPYC).", "HSE06 single point, 4 runs (spin-polarised, cell with vacuum): from 3.0 min (60 atoms, 6 k-points) to 8.3 min (90 atoms, 3 k-points) on 16 vCPUs (AMD EPYC), summing to 21 min.", "Together these used 26 vCPU-hours.", "These runs were for 4 cuts of its faces together."]}}